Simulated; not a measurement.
{"film": "amorphous Nb₂O₅", "guest": "Na", "charge": "+1", "method": "Plane-wave PAW DFT in our DFT code, at Γ, in fixed periodic cells with one added atom of the guest. Many starts were proposed by a learned potential, and r²SCAN found every structure here, with a cutoff of 330 eV, coarse grids and a held total spin. Energies are single points at those structures, with a free spin and the program's search for lower electronic states, in r²SCAN, r²SCAN+rVV10 and PBEsol at 570 eV, and in HSE06 and DD-PBE0 at 510 eV. (The cutoffs are smooth, and the program's warnings quote their upper ends, 10% higher.) Another method may prefer another site, spin or path than r²SCAN's. DD-PBE0 is PBE0 with 1/ε∞ of exact exchange, here 0.21. A full shell with a wide gap was tested for a magnetic state only in r²SCAN. There is no spin–orbit coupling, and no thermal or zero-point term. A cell's highest filled and lowest empty Kohn–Sham levels are given where they lie at the guest, shifted for its images, which can put them outside the gap.", "cells": "The film is modelled by 6 periodic cells, with no surface, which were chosen from 8 for a low energy and a wide gap. First the learned potential PET-MAD-S 1.6 quenched them from the melt at a median rate of about 60 K/ps, with springs to keep hot anions from pairing. r²SCAN, in an earlier build of our DFT code, then aged each by keeping whichever of over 100 local disturbances lowered it, and r²SCAN+rVV10 relaxed it to zero stress. This record uses 2 of them.", "check_against_measurements": "This film and charge haven't been checked. In the method's main check, which it missed, singly charged ions' barriers in SiO₂ and As₂Se₃ were about a quarter too low. Six looser comparisons were from 56% too low to 31% too high, and four disputed or doubtful measurements were missed by factors of 2 to 9.", "known_errors": "Cells' barriers scatter by a median 21% of their mean. A missed chain leaves a barrier too high, and a missed site too low. Searched twice as hard from another seed, 11 barriers under 2.8 eV moved by a mean of 7% (37% at worst). Higher ones are usually too high: 11 moved by a mean of 12% (39% at worst), mostly downwards. The RPA, at r²SCAN's structures, differed from 113 full shells' barriers by a mean of 4%, and VASP's r²SCAN from 14 barriers by 1%. In cells four times as large, 9 barriers at charge +1 moved by a mean of 1.4%, and 3 other saddles weren't found again. Real films have rarer and deeper traps, and other defects, than a few small cells do.", "film_alone": {"atoms_in_a_cell": {"Nb": 30, "O": 75}, "density_g_per_cm3": 4.68, "r²SCAN_permittivity_at_Γ_as_a_median_of_three_cells": {"static": 28.26, "optical": 4.8}, "gap_at_Γ_eV": {"r²SCAN": 3.12, "r²SCAN+rVV10": 3.12, "PBEsol": 2.72, "HSE06": 4.12, "DD-PBE0": 4.53}}, "definitions": "A cell's barrier is the highest top on the lowest chain of hops found that takes the guest from its lowest site to a site at least 10 Å away, and counts from the lowest site. The search, in r²SCAN, pulled the guest from the low sites in many directions, ran elastic bands between some of them, converged the saddles that mattered, and relaxed to both sides of each. The other methods were run only at the first site and r²SCAN's one or two highest tops, so they can miss their own highest. It's that atom's own barrier, with no field and no other defect. The charge is the whole cell's, and the barrier has no correction for its images. The film's strain energy is that of its atoms as they stand, with the guest taken away, over the untouched film. Its lasting change compares the last site with the first, each emptied and relaxed. Two of the film's atoms count as bonded up to 0.33 Å over their covalent radii's sum, unless both are Si, Ge, B or P and they share two or more N, O or C neighbours. A bond is listed as broken or made only if their distance also changes by over 0.5 Å, and a metal's contacts with metals, Si or Ge aren't listed.", "this_charge's_mean_energy_over_the_stablest_at_mid-gap_eV": {"r²SCAN": 0.0, "HSE06": 0.0}, "mean_barrier_eV": {"r²SCAN": 1.39, "r²SCAN+rVV10": 1.39, "PBEsol": 1.22, "HSE06": 1.35, "DD-PBE0": 1.36}, "methods_spread_percent_of_r²SCAN's": 12, "methods_agree_on_the_cells'_order": true, "rates": {"about": "log₁₀ of the rate a second of such a move, from each method's mean barrier, with an assumed prefactor of 10¹³ a second, no field, and the film and the charge unchanged. An error of 0.2 eV is 1.5 powers of ten at 400 °C.", "100 °C": {"r²SCAN": -5.8, "r²SCAN+rVV10": -5.8, "PBEsol": -3.5, "HSE06": -5.2, "DD-PBE0": -5.4, "r²SCAN's_slowest_and_fastest_cells": [-8.4, -3.3]}, "400 °C": {"r²SCAN": 2.6, "r²SCAN+rVV10": 2.6, "PBEsol": 3.9, "HSE06": 2.9, "DD-PBE0": 2.8, "r²SCAN's_slowest_and_fastest_cells": [1.1, 4.0]}}, "by_cell": {"cell 1": {"search": "185 pulls and 9 bands met 49 sites and 13 converged saddles, in 4,475 force calls, of which the last 3,913 gained little or nothing.", "barrier_eV": {"r²SCAN": 1.58, "r²SCAN+rVV10": 1.58, "PBEsol": 1.37, "HSE06": 1.55, "DD-PBE0": 1.56, "RPA on r²SCAN's orbitals, at Γ only, with a screening cutoff of 400 eV": 1.48}, "r²SCAN": {"lowest_site": {"film's_bonds_changed": {"broken": {"Nb–O": 1}}, "neighbours_Å": "O 2.28, O 2.33, O 2.34, O 2.45, O 2.81", "guest's_Bader_charge_e": 0.91, "cell's_moment_μB": 0, "film's_strain_energy_eV": 0.35, "atoms_within_3.6_Å_of_the_guest_xyz": "O 0.80 1.97 -0.82; O 1.47 -0.52 -1.74; O -1.34 -1.56 1.12; O -0.49 0.71 2.29; O -0.51 -2.38 -1.41; O 1.93 -1.19 2.03; O -2.77 1.00 0.92; Nb -2.08 -0.43 2.42; O 0.74 -3.33 0.70; Nb -1.43 -3.20 0.07; Nb 0.89 -2.13 -2.67; O 2.69 1.84 1.40; O 3.21 -1.54 0.14"}, "highest_top": {"distance_from_the_lowest_site_Å": 4.9, "film's_bonds_changed_since_then": {"made": {"Nb–O": 1}}, "neighbours_Å": "O 2.12, O 2.18, O 2.30, O 2.44, O 2.55, O 2.65, O 2.82", "guest's_Bader_charge_e": 0.88, "cell's_moment_μB": 0, "film's_strain_energy_eV": 0.8, "atoms_within_3.6_Å_of_the_guest_xyz": "O 0.32 2.01 0.57; O -0.23 -1.90 1.03; O 0.18 -1.47 -1.75; O 0.65 1.12 -2.07; O -0.67 0.60 2.39; O -2.29 -1.00 -0.89; Nb -0.86 -2.52 -0.62; O 1.63 -0.28 2.28; Nb -0.01 2.64 -1.23; Nb 1.15 1.60 2.30; O -1.96 1.92 -1.43; Nb 0.65 -0.34 -3.40; Nb 1.20 -2.15 2.50"}, "hops": [{"top_eV": 0.52, "top_is": "the highest point of a pull or a band, as no saddle converged", "neighbours_at_the_top_Å": "O 2.25, O 2.42, O 2.59, O 2.69", "next_site_eV": 0.03, "neighbours_there_Å": "O 2.30, O 2.33, O 2.33, O 2.44, O 2.82, O 2.87", "guest_moves_Å": 0.2, "film's_largest_move_Å": 0.6}, {"top_eV": 1.19, "neighbours_at_the_top_Å": "O 2.10, O 2.20, O 2.32, O 2.35, O 2.67, O 2.92", "next_site_eV": 0.55, "neighbours_there_Å": "O 2.27, O 2.34, O 2.38, O 2.43, O 2.46, O 2.50, O 2.86", "guest_moves_Å": 5.2, "film's_largest_move_Å": 0.3, "lesser_sites_passed": 2}, {"top_eV": 1.1, "neighbours_at_the_top_Å": "O 2.10, O 2.16, O 2.16, O 2.27, O 2.70, O 2.72", "next_site_eV": 0.26, "neighbours_there_Å": "O 2.26, O 2.31, O 2.33, O 2.39, O 2.42, O 2.44, O 2.86", "guest_moves_Å": 3.2, "film's_largest_move_Å": 0.2}, {"top_eV": 0.77, "neighbours_at_the_top_Å": "O 2.07, O 2.18, O 2.25, O 2.50, O 2.65", "next_site_eV": 0.48, "neighbours_there_Å": "O 2.28, O 2.30, O 2.47, O 2.48, O 2.58, O 2.67, O 2.76", "guest_moves_Å": 4.6, "film's_largest_move_Å": 0.2, "lesser_sites_passed": 1}, {"top_eV": 1.58, "neighbours_at_the_top_Å": "O 2.12, O 2.18, O 2.30, O 2.44, O 2.55, O 2.65, O 2.82", "next_site_eV": 0.77, "neighbours_there_Å": "O 2.15, O 2.28, O 2.32, O 2.33, O 2.57, O 2.67, O 2.70, O 2.86", "guest_moves_Å": 3.6, "film's_largest_move_Å": 0.2}, {"top_eV": 1.11, "neighbours_at_the_top_Å": "O 2.23, O 2.23, O 2.24, O 2.33, O 2.36, O 2.56, O 2.86", "next_site_eV": 0.54, "neighbours_there_Å": "O 2.33, O 2.42, O 2.44, O 2.53, O 2.57, O 2.68, O 2.79", "guest_moves_Å": 6.7, "film's_largest_move_Å": 0.2, "lesser_sites_passed": 3}], "film's_bonds_changed_at_the_end": {"made": {"Nb–O": 1}}, "lasting_change_in_the_film_eV": 0.0}}, "cell 2": {"search": "176 pulls and 15 bands met 24 sites and 6 converged saddles, in 3,870 force calls, of which the last 3,561 gained little or nothing.", "barrier_eV": {"r²SCAN": 1.21, "r²SCAN+rVV10": 1.21, "PBEsol": 1.07, "HSE06": 1.15, "DD-PBE0": 1.17}, "r²SCAN": {"lowest_site": {"film's_bonds_changed": "none", "neighbours_Å": "O 2.25, O 2.29, O 2.30, O 2.50", "guest's_Bader_charge_e": 0.9, "cell's_moment_μB": 0, "film's_strain_energy_eV": 0.34, "atoms_within_3.6_Å_of_the_guest_xyz": "O -0.98 1.54 1.33; O 0.51 -2.15 0.61; O -1.51 -0.25 -1.72; O -1.35 -1.02 1.84; O 0.79 1.35 -2.54; O 1.62 2.54 0.84; O -0.55 3.08 -1.05; Nb -0.25 3.24 0.95; Nb -1.44 0.57 3.04; Nb -0.34 -0.21 -3.47; Nb 2.06 -2.40 1.49; O 2.15 -0.93 2.65"}, "highest_top": {"distance_from_the_lowest_site_Å": 6.2, "film's_bonds_changed_since_then": "none", "neighbours_Å": "O 2.15, O 2.17, O 2.23, O 2.40, O 2.45, O 2.55, Nb 2.75, O 2.92", "guest's_Bader_charge_e": 0.87, "cell's_moment_μB": 0, "film's_strain_energy_eV": 0.69, "atoms_within_3.6_Å_of_the_guest_xyz": "O -1.89 0.74 0.71; O 1.93 0.28 -0.95; O 0.73 1.91 0.89; O 0.50 -1.84 -1.46; O -1.28 -1.83 1.02; O 1.28 -1.78 1.30; Nb 0.11 -2.75 0.08; O -0.31 0.53 -2.85; O -1.14 2.50 -1.02; Nb -1.06 2.54 1.02; Nb 1.48 -0.30 -2.66; Nb -2.92 -0.82 0.77; Nb 2.61 1.74 0.29; O -2.74 -1.55 -1.17; O 2.74 0.48 2.21"}, "hops": [{"top_eV": 1.21, "neighbours_at_the_top_Å": "O 2.15, O 2.17, O 2.23, O 2.40, O 2.45, O 2.55, Nb 2.75, O 2.92", "next_site_eV": 0.13, "neighbours_there_Å": "O 2.31, O 2.45, O 2.46, O 2.54, O 2.60, O 2.61, O 2.68", "guest_moves_Å": 7.9, "film's_largest_move_Å": 0.2, "lesser_sites_passed": 2}, {"top_eV": 0.81, "neighbours_at_the_top_Å": "O 2.33, O 2.35, O 2.45, O 2.47, O 2.54, O 2.88", "next_site_eV": 0.43, "neighbours_there_Å": "O 2.30, O 2.33, O 2.43, O 2.46, O 2.51, O 2.56, O 2.81", "guest_moves_Å": 3.9, "film's_largest_move_Å": 0.2}], "film's_bonds_changed_at_the_end": "none", "lasting_change_in_the_film_eV": 0.0}}}, "run_times": ["further relaxations at one charge, in r²SCAN at the searches' cutoff, in our DFT code, 2 runs (106 atoms): 1,072 to 1,155 s each on 8 vCPUs (AMD EPYC).", "a stretch of the search for hops, in r²SCAN at the searches' cutoff, in our DFT code, 4 runs (106 atoms): 3,023 to 7,360 s each on 8 vCPUs (AMD EPYC).", "bands that could complete a lower chain, in r²SCAN at the searches' cutoff, in our DFT code (106 atoms): 18 s on one H100.", "single points in r²SCAN, with the search for lower states, in our DFT code, 5 runs (105 to 106 atoms): 111 to 536 s each on 8 vCPUs (AMD EPYC).", "single points in r²SCAN, then r²SCAN+rVV10, then PBEsol, with the search for lower states, in our DFT code, 4 runs (106 atoms): 127 to 155 s each on 8 vCPUs (AMD EPYC).", "single points in HSE06, then DD-PBE0, with the search for lower states, in our DFT code, 4 runs (106 atoms): 14 to 17 s each on one H200.", "relaxations of the film with the guest taken out, in r²SCAN at the searches' cutoff, in our DFT code, 2 runs (105 atoms): 188 to 232 s each on 4 vCPUs (AMD EPYC).", "single point with r²SCAN, then the RPA, in our DFT code, 2 runs (106 atoms): 35 to 36 s each on one H200."]}